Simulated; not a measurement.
{"formula": "Ba4Sn3O10", "space_group": "I4/mmm", "property": "point defect", "of": {"defect": "Pm on Ba's site", "site": ["Ba", "4e", 0, 0, 0.2969]}, "method": {"name": "HSE06 supercell at one k-point, with the atoms held where r²SCAN left them after a search in PBEsol, and corrected for its size, with the 4f electrons of Pm held in the core, as many as Pm³⁺ has", "program": "VASP 6.6.1, with our DFT code for the band gap and the permittivities, and pydefect 0.10.1 for the correction", "known_error": "This sort of defect wasn't checked systematically, but donors' levels deeper than 0.1 eV were 0.3 eV from measured ones on average, and anion vacancies' 0.5 eV; any level at which the 4f shell of Pm gains or loses an electron is missing, and so is any charge that needs one."}, "notes": ["Charges from +1 to −1 were calculated, in a supercell of 85 atoms whose images lie 9.3 Å apart. There, at one mean-value k-point, away from Γ, VASP relaxed eleven defect structures with PBEsol, and then, with r²SCAN, the best at each charge that the defect held. A relaxation stops, often at its first step in the second functional, once it is predicted to gain under 4 meV more in the first or 8 meV in the second, and that gain is counted. One that runs out of steps may have up to 50 meV left. The size correction (after Kumagai and Oba) uses a static permittivity of 14.9 to 18.6 by axis. Of two sites it is on the one that is lowest at a charge of +1, by 0.22 eV in PBEsol. Its other charges were started only there, and on another site its levels may differ.", "Only the nearest neighbours are listed, so longer bonds may be left out.", "The remaining notes are on the crystal's structure and ground state.", "The gap of an oxide of Zn, Cd, In or tetravalent Sn in r²SCAN is often half the real one."], "caution": "Some of these results are doubtful; see the notes after them.", "structure": {"cell": {"a": 4.143, "c": 29.83}, "sites": [["Ba", "4e", 0, 0, 0.2969], ["Ba", "4e", 0, 0, 0.4313], ["Sn", "2a", 0, 0, 0], ["Sn", "4e", 0, 0, 0.1387], ["O", "4c", 0, 0.5, 0], ["O", "4e", 0, 0, 0.0692], ["O", "4e", 0, 0, 0.2078], ["O", "8g", 0, 0.5, 0.1379]], "relaxed_in": "r²SCAN", "starting_structure": "a calculated one from the Alexandria database"}, "values": {"host_band_gap_eV": 3.13, "stable_charges": [1, 0], "transition_levels": [{"charges": "+1/0", "above_valence_band_eV": 3.11, "below_conduction_band_eV": 0.01, "kind": "shallow donor"}]}, "ground_state": {"method": "r²SCAN", "program": "our DFT code", "energy_above_hull_meV_per_atom": 0, "magnetic_order": "none"}, "notes_on_the_results": {"notes": ["VASP then ran HSE06 on two of the defect's structures and on the perfect cell, with the atoms held. Those are the states that were stable in r²SCAN or might become so, and the hybrid hasn't tested any other charge. The valence-band top is the perfect cell's highest level, moved by r²SCAN's step from its k-point to the true top, and the gap of 3.1 eV is HSE06's by our DFT code. These values leave out spin–orbit coupling, which hardly changes the ground state's gap.", "As the Fermi level rises through the gap, the defect's charge goes from +1 to 0. (+1/0) is shallow: no deeper state of its electron was found, and a hydrogen-like model with a calculated band mass of 0.34 free-electron masses binds it by roughly 0.015 eV. No negative state was found to be stable in the gap.", "Counting from the valence-band top, the study from r²SCAN's energies, in the same gap, has (+1/0) shallow, about 0.015 eV from the conduction-band bottom by a hydrogen-like model.", "At a charge of +1, it has 9 O at 2.61 to 2.72 Å, where Ba had 9 O at 2.66 to 2.93 Å.", "In HSE06 some of the charge is in a band at a charge of 0, so that state is left out.", "The 4f electrons of Pm are held in the core, so any band edge, level or trapping that they would bring is left out. At a charge of −1 the extra electrons spread widely from each of the search's usual starting structures that settled in PBEsol, whose conduction band lies too low. So four distorted starting structures were relaxed again at a k-point where that band lies 1.40 eV higher. None gave a settled structure with those electrons localised in the gap. A DX centre isn't ruled out.", "These further numbers aren't settled. A state at a charge of 0 isn't counted, since some of the charge is in a band. If it is counted, then by HSE06's own states, at +1 and 0, (+1/0) lies 0.49 eV inside the conduction band. The energy of so spread an electron depends on the cell. At its one k-point, the perfect crystal's lowest empty level lies 0.75 eV above the conduction-band bottom, and the electron gains up to 0.10 eV by exchange with itself.", "A shallow level's depth isn't the hybrid's own, since the model takes its mass and permittivity from the study in r²SCAN. HSE06 often makes so wide a gap too narrow, by a few tenths of an eV or, in the widest, by over 2 eV, so levels may lie further from one edge or both than is given, and one just inside the true gap may be missed."]}, "run_times": {"this_property": ["Our DFT code, r²SCAN single point (17 atoms, 49 k-points): 8 s on 4 vCPUs (AMD EPYC).", "Our DFT code, HSE06 single point with band energies (17 atoms, 49 k-points, bands at 2 k-points): 71 s on 16 vCPUs (AMD EPYC).", "Our DFT code, r²SCAN single point with band energies (17 atoms, 81 k-points, bands at 4 k-points): 13 s on 4 vCPUs (AMD EPYC).", "Our DFT code, r²SCAN DFPT Γ-point phonons, permittivity and Born charges with their ground state (17 atoms, 81 k-points, further k-points of its own for the field's response): 46 s on 16 vCPUs (AMD EPYC).", "pydefect, finite-size charge corrections, 12 runs: 2 to 3 s each on 4 vCPUs (AMD EPYC), summing to 26 s.", "Its runs, timed or not, include those on the perfect crystal, and the semilocal search for the defect's structures."]}}